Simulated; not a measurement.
{"formula": "WRh3", "space_group": "P6_3/mmc", "property": "core-level shift in X-ray photoemission", "of": {"line": "Rh 3d", "reference": "rhodium, in space group 225"}, "method": {"name": "r²SCAN without spin–orbit coupling, with a core electron lifted to the Fermi level on one atom in a supercell of 48 atoms, and the valence electrons relaxed (ΔSCF). Our own script subtracts the reference crystal's result", "program": "VASP 6.6.1", "known_error": "In our tests on 43 lines of metals it missed the measured shifts by 0.3 eV on average, and Pd's and Pt's in intermetallics were about 0.6 too high."}, "notes": ["A positive shift is a higher binding energy than the reference's. The initial-state part is from the level's depth in the ground state, and the screening part is positive where the hole is screened less well than in the reference. Satellites, vibrations and surfaces are left out.", "The level's depth is from the crystal's own cell, and the screening part from two runs of the supercell with the same settings, with the hole and without. There the hole's atom is a species of its own, and the others may have softer PAW files.", "The reference was calculated at its measured structure."], "caution": "The crystal's structure or ground state is in some doubt; see the notes after the results.", "values": {"binding_energy_from_the_fermi_level_eV": 307.45, "binding_energy_shift_eV": 0.25, "initial_state_part_eV": 0.14, "screening_part_eV": 0.1, "counted_from": "the Fermi level", "reference_counted_from": "the Fermi level"}, "structure": {"cell": {"a": 5.467, "c": 4.34}, "sites": [["W", "2c", "1/3", "2/3", 0.25], ["Rh", "6h", 0.833, 0.666, 0.25]], "relaxed_in": "r²SCAN", "starting_structure": "a measured one from the Crystallography Open Database"}, "ground_state": {"method": "r²SCAN", "program": "our DFT code", "energy_above_hull_meV_per_atom": 0, "magnetic_order": "none"}, "notes_on_the_results": {"notes": ["The remaining notes are on the crystal's structure and ground state.", "Learned potentials relaxed some other structures of this formula and put them higher, and DFT didn't calculate them, so one may still be lower."]}, "run_times": {"this_property": ["VASP, r²SCAN ground state with its core levels, 2 runs: 19 s (1 atom, 25×25×25 k-mesh) and 1.9 min (8 atoms, 972 k-points) on 16 vCPUs (AMD EPYC).", "VASP, r²SCAN ΔSCF core-level binding energy from a ground state and a core-hole run, 2 runs (4×4×4 k-mesh): 7.0 min (27 atoms) and 21 min (48 atoms) on 16 vCPUs.", "Together these used 8.2 vCPU-hours.", "Its runs, timed or not, include those on its reference."]}}